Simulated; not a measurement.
{"formula": "CsMgSb", "space_group": "P4/nmm", "property": "lattice thermal conductivity", "of": {"temperature_K": 600}, "method": {"name": "the phonons' Boltzmann equation with three-phonon, four-phonon and isotope scattering, and wave-like tunnelling between branches, on forces from r²SCAN+rVV10", "program": "The DFT code, phono3py 4.13 and FourPhonon 1.3, with our own scripts for the force constants", "known_error": "In our tests near 300 K, some in PBEsol, crystals that were too anharmonic for this method or had imaginary modes came out at 0.3 to 4 times the measured value."}, "notes": ["The crystal is taken as perfectly ordered, and any mixing of its elements on one kind of site, as in a solid solution, would usually lower the conductivity, and greatly if their masses differ widely.", "Wavevectors q are in the reciprocal axes of the conventional cell.", "The values leave out spin–orbit coupling.", "The remaining notes are on the crystal's structure and ground state.", "Without spin–orbit coupling, a narrow gap in r²SCAN+rVV10 of a compound of Sb, Te, Hg or Tl can be too wide as well as too narrow.", "With spin–orbit coupling a gap in r²SCAN+rVV10 is usually too narrow, so it needn't be nearer the real one than the gap without."], "caution": "Some of these results are doubtful; see the notes after them.", "values": {"conductivity_W_per_m_K": null}, "structure": {"origin_choice": 2, "cell": {"a": 4.909, "c": 8.886}, "sites": [["Cs", "2c", 0.25, 0.25, 0.3595], ["Mg", "2a", 0.75, 0.25, 0], ["Sb", "2c", 0.25, 0.25, 0.8207]], "relaxed_in": "r²SCAN+rVV10", "starting_structure": "a calculated one, made by putting other elements into a structure from the Materials Project or the Crystallography Open Database and relaxing it with the learned potential PET-OMat"}, "ground_state": {"method": "r²SCAN+rVV10", "program": "dft", "energy_above_hull_meV_per_atom": 0, "magnetic_order": "none"}, "notes_on_the_results": {"notes": ["The conductivity isn't settled, since in displacements as large as thermal motion's at 600 K the cubic forces are 30.1% of the harmonic ones, and we trust force constants of the lattice at rest only up to 30%. Its phonons' widths are on average 3.4% of their frequencies. The fitted force constants give no imaginary phonon.", "The solution itself came to 1.11 W/(m K), as a mean over directions. That and the figures below may be far off, and count as no values. In our tests, crystals that were too anharmonic mostly came out at 0.4 to 0.9 times their measured conductivities, but CuI at 4 times. The force constants were fitted to the forces in 108 randomly displaced supercells, with Born charges found by perturbation theory with r²SCAN.", "By direction, the solution came to 1.43 W/(m K) in the plane of a and b, and 0.48 along c.", "The heat capacity is 1.15 MJ/(m³ K). In displacements as large as classical thermal motion's, the cubic forces are 30% of the harmonic ones. The strongest bonds set that figure, which says little of a loosely held atom. Over all the modes, most of which carry little heat, the phonons' widths are on average 3.4% of their frequencies. Four-phonon collisions make 17% of the scattering of those that carry the heat.", "Half of the heat is carried by phonons below 34 cm⁻¹, and nine tenths below 96, in a spectrum that reaches 265 and whose widest gap runs from 118 to 174. Half is carried by free paths of over 12 nm, in modes that hold 1.9% of the heat capacity. Half is carried by phonons that are faster than 1.7 km/s, and half by those that live longer than 6.6 ps. These medians follow whichever modes still carry the heat, so more scattering can raise them. Those figures are of the mean over directions. In the worst one, half of the heat is carried by modes that hold 0.62% of the heat capacity, and the carriers' velocities have a median component that way of 0.86 km/s, and their lifetimes a median of 7.7 ps. In the best, those are 1.3%, 1.3 km/s and 6.6 ps.", "By frequency, in steps of 25 cm⁻¹ from zero, the shares of the heat are 38, 33, 11, 9, 2, 0, 0, 3 and 3%, with 2% above 225. By branch, counted from the lowest at each wavevector, the first 6 carry 24, 25, 24, 2, 3 and 3%, and the other 12 together 19%.", "These are the 8 modes with the largest shares of the heat on this mesh of 2,025 wavevectors, each with its number of equivalent wavevectors, its frequency, speed and lifetime, and their joint share: branch 3 at q = (1/15, 0, 0), ×4, 15 cm⁻¹, 3.3 km/s, 72 ps, 5.5%; branch 3 at q = (1/15, 0, 1/9), ×8, 18 cm⁻¹, 3.0 km/s, 38 ps, 3.9%; branch 2 at q = (1/15, 1/15, 1/9), ×8, 15 cm⁻¹, 2.0 km/s, 58 ps, 2.5%; branch 2 at q = (1/15, 1/15, 0), ×4, 14 cm⁻¹, 2.1 km/s, 82 ps, 2.1%; branch 1 at q = (1/15, 0, 1/9), ×8, 10 cm⁻¹, 1.7 km/s, 46 ps, 1.5%; branch 2 at q = (1/15, 0, 1/9), ×8, 12 cm⁻¹, 2.1 km/s, 25 ps, 1.3%; branch 3 at q = (1/15, 1/15, 1/9), ×8, 23 cm⁻¹, 3.1 km/s, 11 ps, 1.1%; branch 2 at q = (1/15, 0, 0), ×4, 11 cm⁻¹, 2.3 km/s, 29 ps, 1.1%. The modes nearest Γ also stand for the longer waves that the mesh misses, so their shares, and those of the lowest frequencies, depend on the mesh. The four-phonon rates are sampled at random, so the lifetime and share of a mode that is scattered mostly that way can be far off.", "It would be 24% higher without four-phonon scattering, 1% higher with one isotope of each element, and 2% lower by relaxation times, which treat every collision as resisting the flow. Tunnelling between modes gives 6% of it, or 0.06 W/(m K), which is left out of the shares of the heat above. Our own correction for the longest sound waves, which phono3py's mesh samples poorly, gives 8% of the conductivity. In grains of 100 nm, whose walls scatter every phonon, it is 0.89 W/(m K), or 80% as much. That includes 0.06 W/(m K) of tunnelling, which was calculated again with the walls' scattering added to the modes' widths. Of the heat in those grains, tunnelling aside, half is carried below 42 cm⁻¹ and nine tenths below 113, and the lowest three branches carry 66%. With tunnelling, the conductivity within such a grain is 1.14 W/(m K) along a, 1.14 along b and 0.38 along c. Tunnelling isn't calculated again for the mean values without four-phonon scattering and with one isotope of each element, but is held at 0.06 W/(m K).", "By the fitted force constants, the lowest optical mode at Γ is 53 cm⁻¹, moving the atoms mostly perpendicular to c, with 90% of its kinetic energy on Cs and 10% on Sb; and the lowest mode of the waves that double the cell, at Z, is 17 cm⁻¹, moving the atoms mostly perpendicular to c, with 50% of its kinetic energy on Sb and 40% on Cs. Under 40 cm⁻¹ the fit can be off by tens of cm⁻¹, and can hide a weak instability. A mode can be low because its atoms are heavy, so these shares needn't show which atom is held most loosely.", "A separate calculation of its harmonic spectrum, by frozen waves, found no imaginary mode at its own wavevectors."]}, "run_times": {"this_property": ["Drawing of randomly displaced supercells: 1 s on 4 vCPUs (AMD EPYC).", "r²SCAN+rVV10 single point, 62 runs: from 5 s (30 atoms, 8 k-points) to 26 s (30 atoms, 3×3×3 k-mesh) on 16 vCPUs, summing to 8.9 min.", "r²SCAN+rVV10 single point, 50 runs: from 10 s (18 atoms, 12 k-points) to 38 s (24 atoms, 2×2×2 k-mesh) on 4 vCPUs, summing to 20 min.", "r²SCAN DFPT permittivity and Born charges with their ground state (6 atoms, 100 k-points, further k-points of its own for the field's response): 70 s on 4 vCPUs (Intel Xeon).", "phono3py and FourPhonon, phonon Boltzmann transport with three-phonon scattering and randomly sampled four-phonon processes, after a fit of force constants to given forces (6 atoms, 2,025 three-phonon q-points): 3.4 min on 16 vCPUs (AMD EPYC).", "Together these used 4.7 vCPU-hours."]}}